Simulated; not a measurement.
{"formula": "LaHfF7", "space_group": "P2_1", "property": "band gap", "method": {"name": "HSE06, without phonons or spin–orbit coupling, but for the values that name the coupling", "program": "dft"}, "notes": ["The change that spin–orbit coupling makes to the gap is from HSE06 made self-consistent with it.", "Coordinates of k are in the reciprocal axes of the conventional cell."], "structure": {"cell": {"a": 6.344, "b": 5.887, "c": 8.525, "beta": 102.42}, "sites": [["La", "2a", 0.159, 0, 0.1879], ["Hf", "2a", 0.3097, 0.0101, 0.7233], ["F", "2a", 0.0704, 0.7851, 0.7126], ["F", "2a", 0.063, 0.6757, 0.0294], ["F", "2a", 0.1035, 0.2719, 0.7071], ["F", "2a", 0.2638, 0.0006, 0.4841], ["F", "2a", 0.3539, 0.0195, 0.9629], ["F", "2a", 0.4584, 0.7428, 0.2702], ["F", "2a", 0.459, 0.2719, 0.257]], "relaxed_in": "r²SCAN", "starting_structure": "a calculated one from the Materials Project"}, "values": {"band_gap_eV": 9.28, "gap_type": "indirect, but nearly direct", "valence_top_at": "zone-boundary point k = (0.5, 0, 0)", "conduction_bottom_at": "Γ", "least_direct_gap_eV": 9.29, "least_direct_gap_at": "Γ", "band_gap_with_spin_orbit_eV": 9.24, "least_direct_gap_with_spin_orbit_eV": 9.26}, "ground_state": {"method": "r²SCAN", "program": "dft", "energy_above_hull_meV_per_atom": 27, "band_gap_eV": 7.37, "band_gap_with_spin_orbit_eV": 7.29, "magnetic_order": "none"}, "notes_on_the_results": {"on_the_method": {"known_error": "In our tests on 19 halides to which it gave over 6 eV, HSE06 was 2 eV narrower than the measured gap on average."}}, "run_times": {"this_property": ["HSE06 single point with band energies, 2 runs (18 atoms): 17 s (12 k-points, bands at 1 k-point) and 30 s (18 k-points, bands at 7 k-points) on 16 vCPUs (AMD EPYC).", "HSE06+SOC single point with band energies (18 atoms, 12 k-points, bands at 1 k-point): 74 s on 32 vCPUs (AMD EPYC).", "Together these used 52 vCPU-minutes."]}}